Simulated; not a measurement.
{"formula": "MgZr2Au2", "space_group": "P4/mbm", "property": "electric field gradients and quadrupole couplings", "method": {"name": "r²SCAN", "program": "dft", "known_error": "These runs use's own PAW data, which differ from the ground state's."}, "notes": ["The gradients are for atoms at rest. Vzz is the tensor's principal value of largest size. A coupling is the size of eQVzz/h, for the isotope's tabulated quadrupole moment Q (Stone, IAEA, INDC(NDS)-0833, 2021).", "Spin–orbit coupling is left out, which can move the gradients at and beside Au. In our tests it moved some heavy elements' by next to nothing, and Bi's in Bi₂Se₃ by over half."], "caution": "Some of these results are doubtful; see the notes after them.", "structure": {"cell": {"a": 7.565, "c": 3.589}, "sites": [["Mg", "2a", 0, 0, 0], ["Zr", "4h", 0.1699, 0.6699, 0.5], ["Au", "4g", 0.3684, 0.8684, 0]], "relaxed_in": "r²SCAN", "starting_structure": "a calculated one from the Alexandria database"}, "values": {"sites": {"Mg": {"Vzz_1e21_V_per_m2": 0.88, "asymmetry": 0.0, "isotope": "25Mg", "quadrupole_coupling_size_MHz": 4.22, "highest_NQR_line_MHz": 1.27}, "Zr": {"Vzz_1e21_V_per_m2": 6.27, "asymmetry": 0.48, "isotope": "91Zr", "quadrupole_coupling_size_MHz": 26.7, "highest_NQR_line_MHz": 7.69}, "Au": {"Vzz_1e21_V_per_m2": 17.6, "asymmetry": 0.51, "Vzz_axis": "along c", "isotope": "197Au", "quadrupole_coupling_size_MHz": 233, "highest_NQR_line_MHz": 122}}}, "ground_state": {"method": "r²SCAN", "program": "dft", "energy_above_hull_meV_per_atom": 17, "magnetic_order": "none"}, "notes_on_the_results": {"notes": ["By Löwdin's projections in the DFT code, Au's d orbitals hold 9.51 electrons, and dxy + dx²−y² − (dxz + dyz)/2 − dz² is 0.00, with z along the axis of Vzz. These counts move charge from anions to cations, so they compare only between sites with like neighbours, and to about 0.03 electron. A positive imbalance makes Vzz more positive, but uneven p orbitals, which aren't counted, often outweigh it.", "The gradient at Au is less sure than the known error says. Those of linear gold(I) were 11 to 38% too small, and those of square-planar gold(III) up to 1.9 mm/s off, most of all where the measured one is near zero.", "At Mg and Zr, a coarser mesh of k-points may change the gradient by up to a quarter, or by 0.04 × 10²¹ V/m² where it is small."]}, "run_times": {"this_property": ["r²SCAN single point with electric field gradients (10 atoms, 1,944 k-points): 2.5 min on 4 vCPUs (Intel Xeon).", "r²SCAN single point with electric field gradients on a coarser k-mesh as a check (10 atoms, 882 k-points): 83 s on 4 vCPUs (Intel Xeon).", "r²SCAN single point (10 atoms, 448 k-points): 26 s on 4 vCPUs (AMD EPYC).", "Together these used 17 vCPU-minutes."]}}